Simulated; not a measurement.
{"title": "Electromigration: the electrons' wind on Mo as it jumps into a vacancy of Mo", "method": "Plane-wave PAW DFT, at 570 eV with a Fermi–Dirac smearing of 0.1 eV and no spin–orbit coupling, in a cell of 64 sites at the cold lattice. r²SCAN relaxed this named jump's ends, from shaken starts, and its path, by a nudged elastic band of five images, and searched its start and top for lower electronic states. Other routes through the crystal weren't searched here. On a spline through that band, and with no further relaxation, 9 images (half of them by symmetry) gave self-consistent Hamiltonians on 5×5×5 k-points, which the program projected on s, p and d orbitals on 2×2×2. The highest energy is that of a parabola through the top three. The wind is from our own script, and not from that program. It sets each Hamiltonian into the infinite crystal, solves for the scattered waves at the Fermi level (broadened by 0.06 eV) to all orders, fills them as a current would with one relaxation time for all, and sums their work on the atom and its yielding neighbours. Between images it interpolates the Hamiltonians by a cubic, and takes more points of that wherever the force peaks. PBEsol, RPBE and LAK take the same path, scaled to each one's own volume of the crystal, and start from the same spin state. This is a jump in the bulk, whereas atoms in a thin line mostly move along its boundaries and faces. LAK's energies aren't given.", "our tests": "From cells of 64 sites to ones of 108 or 125, r²SCAN's K changed by 1 to 11% for the own atoms of Al, Cu and Mo, by 9 µΩ·cm (over half of a value near zero) for Rh's, and by 40% for Ni in NiAl. From about 100 sites to twice as many, it changed by 7% for that jump and by 4% for one of Al in CuAl2. Twice as many images changed it by 2% or less for Mn in Cu and Nb in Al3Nb, by 3 and 12 µΩ·cm (17% and nearly all, of values near zero) for Ir in IrAl and Rh in RhSi, and by 6 to 48% for Co in Cu, Rh, Ir, W and Co2Si, whose electronic state seems to switch on the way. A band of 11 images changed it by at most 5% in five crooked jumps, and twice the broadening raised Mo's by 11%. On unrelaxed jumps in PBEsol, a rough second route through the program's own linear response gave the force at the top within about 15% in Cu and Al and 35% in Mo. The single relaxation time is untested, and matters most where electrons and holes nearly cancel.", "lab check": "This method missed its lab check. Against 14 firmly measured effective charges times resistivities, nearly all in noble or simple metals, the main method had the wrong sign in 1 (sodium, whose cold cell distorted), and erred by a factor of 1.7 on average, with a wrong sign counted as tenfold. Against 14 less certain ones it had the wrong sign in 4, and the factor was 3.3. In transition metals its sign was wrong in 3 of 4. Most measurements include the direct force, and laboratories differ severalfold. We found none for Ru, Mo, Rh, Ir, W or a compound.", "host": {"formula": "Mo", "structure": "bcc", "space group": "Im-3m (229)", "a, b and c in r²SCAN, Å": [3.151, 3.151, 3.151]}, "jump": {"sites": "from the Mo site to another", "length, Å": 2.73, "in units of a, b and c": [0.5, 0.5, 0.5]}, "result": {"about": "K is the current's work over the whole jump, divided by the jump's length, the charge e and the current density. It's negative where the atom is pushed along the electrons' flow, towards the anode, and K over the metal's resistivity is the wind's part of this jump's effective charge Z*. The field's direct force isn't in it. An element's measured Z* combines all the jumps that carry it through the crystal, and a solute's also has the flow of vacancies around it.", "the wind's coefficient K, in µΩ·cm, for a current along the jump": {"r²SCAN": 66, "PBEsol": 68, "RPBE": 71, "LAK": 64}, "K with the Fermi level 0.05 eV lower and higher, in r²SCAN": [64, 71], "direction": "As calculated, with the current along the jump, the wind pushes it against the electrons' flow in each method, and their range is 10% of their mean. K's real sign may be the opposite, since this method often had the wrong sign against the few, uncertain measurements in transition metals.", "the size of its mean force at 10 MA/cm², in r²SCAN, eV/µm": 0.066, "the highest energy over the start, with no current, eV": {"r²SCAN": 1.41, "PBEsol": 1.31, "RPBE": 1.24}, "rates": {"about": "The common logarithm of (kT/h) exp(−E/kT), per second, for this jump once the vacancy is there, with the highest energy as E. The prefactor is assumed, so it may be a power of ten or two off. In our tests, larger cells changed such barriers by up to 7%, or by up to about 2.5 powers of ten at 105 °C.", "105 °C": {"r²SCAN": -5.9, "PBEsol": -4.6, "RPBE": -3.6}, "400 °C": {"r²SCAN": 2.6, "PBEsol": 3.3, "RPBE": 3.9}}}, "along the path, in r²SCAN": {"the atom's progress along the jump at each image, Å": [0.02, 0.34, 0.67, 1.03, 1.37, 1.71, 2.06, 2.4, 2.71], "energy at each image, eV": [0.0, 0.4, 1.1, 1.38, 1.36, 1.38, 1.1, 0.4, 0.0], "K in each stretch between images, µΩ·cm": [103, 42, 36, 90, 90, 36, 42, 105], "its nearest atoms in r²SCAN, Å": {"at the start": ["3 Mo at 2.70", "3 Mo at 2.73", "1 Mo at 2.75", "3 Mo at 3.13", "3 Mo at 3.16"], "at the top": ["3 Mo at 2.65", "2 Mo at 2.69", "1 Mo at 2.70"]}, "the whole defect's resistivity, µΩ·cm per at.%": {"by our script, with Ziman's formula, along the jump": {"at the start": 7.43, "at the middle image": 11.6}, "at the start, as a mean over directions": {"by that formula": 7.43, "by the program's own solver, in r²SCAN": 5.78}}}, "series": ["The electrons' wind on the host atoms in conductors for wiring", "The electrons' wind on atoms that jump 2.73 Å into a vacancy of Mo"], "structures, in r²SCAN": {"crystal": {"primitive vectors, Å": [[-1.5755, 1.5755, 1.5755], [1.5755, -1.5755, 1.5755], [1.5755, 1.5755, -1.5755]], "atoms, Å": ["Mo 0 0 0"], "supercell, in primitive vectors": [[4, 0, 0], [0, 4, 0], [0, 0, 4]]}, "the jump's two sites, Å": [[0.0, 0.0, 0.0], [1.5755, 1.5755, 1.5755]], "the atom and its nearest at the start, from its first site": ["Mo 0.011 0.011 0.011", "Mo 1.575 1.575 -1.536", "Mo -1.536 1.576 1.574", "Mo 1.576 -1.537 1.575", "Mo -1.571 -1.572 1.575", "Mo -1.572 1.576 -1.572", "Mo 1.576 -1.572 -1.571", "Mo -1.576 -1.576 -1.576", "Mo 3.138 0.013 0.013", "Mo 0.012 3.139 0.012", "Mo 0.012 0.01 3.14", "Mo -0.001 -0.001 -3.153", "Mo -3.154 -0.002 -0.002", "Mo -0.001 -3.153 -0.002", "Mo 0.013 3.138 3.138", "Mo 3.139 3.141 0.012", "Mo 3.14 0.012 3.139"], "the atom and its nearest at the top, from its first site": ["Mo 0.631 0.633 0.632", "Mo 1.6 1.602 -1.636", "Mo -1.636 1.601 1.602", "Mo 1.601 -1.636 1.602", "Mo -0.015 3.167 -0.016", "Mo -0.014 -0.016 3.165", "Mo 3.166 -0.015 -0.016", "Mo -1.551 1.575 -1.55", "Mo 1.574 -1.551 -1.55", "Mo -1.552 -1.552 1.573", "Mo 0.024 3.112 3.112", "Mo 3.113 3.114 0.024", "Mo 3.114 0.022 3.113", "Mo -1.567 -1.566 -1.568", "Mo -3.106 0.002 0.002", "Mo 0.003 -3.106 0.002", "Mo 0.002 0.002 -3.106", "Mo 1.58 4.689 1.581", "Mo 1.581 1.58 4.689", "Mo 4.69 1.58 1.583", "Mo 3.16 3.159 3.161"]}, "run_times": ["r²SCAN relaxation of the perfect crystal (1 atoms): 5 s on 8 vCPUs (AMD EPYC).", "r²SCAN relaxations and nudged elastic band in the DFT code (63 atoms): 2,360 s on 16 vCPUs (AMD EPYC).", "r²SCAN single points along a jump, with their models in local orbitals, in the DFT code (63 atoms): 2,972 s on 16 vCPUs (Intel Xeon).", "PBEsol stresses of the perfect crystal, for its volume, in the DFT code (1 atoms): 10 s on 8 vCPUs (AMD EPYC).", "PBEsol single points along a jump, with their models in local orbitals, in the DFT code (63 atoms): 970 s on 16 vCPUs (Intel Xeon).", "RPBE stresses of the perfect crystal, for its volume, in the DFT code (1 atoms): 6 s on 8 vCPUs (AMD EPYC).", "RPBE single points along a jump, with their models in local orbitals, in the DFT code (63 atoms): 748 s on 16 vCPUs (Intel Xeon).", "LAK stresses of the perfect crystal, for its volume, in the DFT code (1 atoms): 7 s on 8 vCPUs (AMD EPYC).", "LAK single points along a jump, with their models in local orbitals, in the DFT code (63 atoms): 621 s on 16 vCPUs (AMD EPYC).", "r²SCAN residual resistivity in the DFT code (63 atoms): 109 s on 16 vCPUs (AMD EPYC)."]}